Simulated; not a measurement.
{"material": "amorphous Al₀.₉Nb₀.₁O₁.₆ on GaN", "family": "amorphous insulators on GaN and silicon carbide", "design": {"channel": "GaN", "host": "Al", "guest": "Nb", "share": 0.1, "nitrogen": 0}, "what": "one periodic stack of amorphous Al₀.₉Nb₀.₁O₁.₆ and GaN(0001), with two interfaces", "formula": "Al43Ga120Nb5H18N120O86", "method": "Quenched from the melt with the learned potential PET-MAD, and partly relaxed in r²SCAN with the channel's inner planes held. The barriers use this stack's line-up, HSE06 edges for the channel, and dielectric-dependent PBE0 edges for the vibrating glass. The channel is two mirrored halves, whose backs are capped with hydrogen and face each other across a gap.", "check_against_measurements": {"summary": "Barriers for holes were compared with 18 photoemission values from three groups, mostly of simple oxides on GaN. A change of insulator within one group's values was 0.63 eV off, against 1.03 eV for predicting no change, but among the metal oxides alone it was hardly better than predicting no change. Barriers for electrons failed the same check (1.6 eV off, no better than no change), and oxynitrides, the interface's own dipole and the other properties are unchecked.", "properties": {"barrier for holes": {"bar": "missed, with an error in a change of 0.63 eV, where 0.5 was allowed and predicting no change gives 1.03", "least_change_taken_as_resolved": "0.65 eV"}}, "failed": {"barrier for electrons": "an error in a change of 1.63 eV, against a bar of 0.50 and 1.60 for predicting no change"}}, "known_limit": "Against 12 measured cases on GaN and SiC, ten of this method's conduction edges were within about 0.8 eV, as often high as low. MgO's was about 3 eV too low, and that of an oxide of Al and Ti 1.5 eV too high. So a change in the barrier for electrons between insulators was no better than predicting none.", "caveats": ["By our own rule, a cell is partly crystallised if its cations' strongest Bragg peak is over half a perfect crystal's. Glassy ones have 0.15 to 0.4 of it, and some lie between.", "The hybrid's gaps of these glasses can miss those of real films by about 2 eV either way. Silica's is 9.9 eV against a measured 8.9 (Afanas'ev and Stesmans, 2000), and MgO's barriers on GaN are 2.3 eV for holes and 0.1 for electrons, against a measured 1.2 and 2.8 (Supardan and colleagues, 2019)."], "against_photoemission": "This very pair wasn't compared. In the check's Al₂O₃ on GaN, the insulator's conduction edge over the channel's valence edge is 0.13 eV above the median of 3 series of measurements (whose values span 0.8 eV), and the barrier for holes is within 0.1 eV of the median of 2 series of measurements (whose values span 0.8 eV). This design may miss by another amount.", "quench_ps": 13.8, "partly_crystallised": false, "strongest_bragg_peak_of_the_cations": 0.211, "barriers_ev": {"electrons": 2.118, "holes": 1.651}, "r2scan_gap_at_one_k_point_ev": 2.381, "largest_force_left_ev_angstrom": 0.104, "structure_from_learned_potential": {"lattice_angstrom": [[9.567, 5.524, 0.0], [-9.567, 5.524, 0.0], [0.0, 0.0, 45.584]], "sites_fractional": [["Ga", 0.9898, 0.4911, 0.6128], ["Ga", 0.1559, 0.825, 0.6184], ["Ga", 0.9923, 0.9967, 0.6166], ["Ga", 0.1659, 0.3277, 0.6184], ["Ga", 0.3262, 0.6695, 0.6156], ["Ga", 0.3264, 0.1591, 0.6133], ["Ga", 0.4939, 0.4996, 0.6133], ["Ga", 0.6594, 0.8303, 0.6143], ["Ga", 0.4915, 0.9956, 0.6169], ["Ga", 0.6584, 0.3346, 0.6144], ["Ga", 0.8255, 0.6603, 0.6158], ["Ga", 0.8261, 0.1666, 0.6139], ["N", 0.1573, 0.6624, 0.6021], ["N", 0.3222, 0.9881, 0.6014], ["N", 0.1582, 0.1592, 0.6014], ["N", 0.3263, 0.5008, 0.6022], ["N", 0.4958, 0.8335, 0.6009], ["N", 0.4907, 0.3314, 0.6003], ["N", 0.6647, 0.6671, 0.6007], ["N", 0.8272, 0.9976, 0.6017], ["N", 0.657, 0.1655, 0.6017], ["N", 0.8254, 0.4976, 0.5998], ["N", 0.9935, 0.8295, 0.6035], ["N", 0.9998, 0.3273, 0.6014], ["Ga", 0.166, 0.667, 0.5588], ["Ga", 0.3318, 0.9976, 0.5588], ["Ga", 0.1652, 0.166, 0.5588], ["Ga", 0.3316, 0.4998, 0.559], ["Ga", 0.4996, 0.8339, 0.5584], ["Ga", 0.499, 0.3332, 0.5579], ["Ga", 0.6671, 0.6671, 0.5581], ["Ga", 0.833, 0.9996, 0.5586], ["Ga", 0.6647, 0.1662, 0.5587], ["Ga", 0.832, 0.4999, 0.5578], ["Ga", 1.0, 0.8331, 0.5595], ["Ga", 0.001, 0.3321, 0.5586], ["N", 0.0, 0.5, 0.5445], ["N", 0.1667, 0.8333, 0.5445], ["N", 0.0, 0.0, 0.5445], ["N", 0.1667, 0.3333, 0.5445], ["N", 0.3333, 0.6667, 0.5445], ["N", 0.3333, 0.1667, 0.5445], ["N", 0.5, 0.5, 0.5445], ["N", 0.6667, 0.8333, 0.5445], ["N", 0.5, 0.0, 0.5445], ["N", 0.6667, 0.3333, 0.5445], ["N", 0.8333, 0.6667, 0.5445], ["N", 0.8333, 0.1667, 0.5445], ["Ga", 0.0, 0.5, 0.5016], ["Ga", 0.1667, 0.8333, 0.5016], ["Ga", 0.0, 0.0, 0.5016], ["Ga", 0.1667, 0.3333, 0.5016], ["Ga", 0.3333, 0.6667, 0.5016], ["Ga", 0.3333, 0.1667, 0.5016], ["Ga", 0.5, 0.5, 0.5016], ["Ga", 0.6667, 0.8333, 0.5016], ["Ga", 0.5, 0.0, 0.5016], ["Ga", 0.6667, 0.3333, 0.5016], ["Ga", 0.8333, 0.6667, 0.5016], ["Ga", 0.8333, 0.1667, 0.5016], ["N", 0.1667, 0.6667, 0.4875], ["N", 0.3333, 1.0, 0.4875], ["N", 0.1667, 0.1667, 0.4875], ["N", 0.3333, 0.5, 0.4875], ["N", 0.5, 0.8333, 0.4875], ["N", 0.5, 0.3333, 0.4875], ["N", 0.6667, 0.6667, 0.4875], ["N", 0.8333, 1.0, 0.4875], ["N", 0.6667, 0.1667, 0.4875], ["N", 0.8333, 0.5, 0.4875], ["N", 0.0, 0.8333, 0.4875], ["N", 1.0, 0.3333, 0.4875], ["Ga", 0.1667, 0.6667, 0.4446], ["Ga", 0.3333, 1.0, 0.4446], ["Ga", 0.1667, 0.1667, 0.4446], ["Ga", 0.3333, 0.5, 0.4446], ["Ga", 0.5, 0.8333, 0.4446], ["Ga", 0.5, 0.3333, 0.4446], ["Ga", 0.6667, 0.6667, 0.4446], ["Ga", 0.8333, 1.0, 0.4446], ["Ga", 0.6667, 0.1667, 0.4446], ["Ga", 0.8333, 0.5, 0.4446], ["Ga", 0.0, 0.8333, 0.4446], ["Ga", 1.0, 0.3333, 0.4446], ["N", 0.0, 0.5, 0.4305], ["N", 0.1667, 0.8333, 0.4305], ["N", 0.0, 0.0, 0.4305], ["N", 0.1667, 0.3333, 0.4305], ["N", 0.3333, 0.6667, 0.4305], ["N", 0.3333, 0.1667, 0.4305], ["N", 0.5, 0.5, 0.4305], ["N", 0.6667, 0.8333, 0.4305], ["N", 0.5, 0.0, 0.4305], ["N", 0.6667, 0.3333, 0.4305], ["N", 0.8333, 0.6667, 0.4305], ["N", 0.8333, 0.1667, 0.4305], ["Ga", 0.0, 0.5, 0.3876], ["Ga", 0.1667, 0.8333, 0.3876], ["Ga", 0.0, 0.0, 0.3876], ["Ga", 0.1667, 0.3333, 0.3876], ["Ga", 0.3333, 0.6667, 0.3876], ["Ga", 0.3333, 0.1667, 0.3876], ["Ga", 0.5, 0.5, 0.3876], ["Ga", 0.6667, 0.8333, 0.3876], ["Ga", 0.5, 0.0, 0.3876], ["Ga", 0.6667, 0.3333, 0.3876], ["Ga", 0.8333, 0.6667, 0.3876], ["Ga", 0.8333, 0.1667, 0.3876], ["N", 0.1667, 0.6667, 0.3736], ["N", 0.3333, 1.0, 0.3736], ["N", 0.1667, 0.1667, 0.3736], ["N", 0.3333, 0.5, 0.3736], ["N", 0.5, 0.8333, 0.3736], ["N", 0.5, 0.3333, 0.3736], ["N", 0.6667, 0.6667, 0.3736], ["N", 0.8333, 1.0, 0.3736], ["N", 0.6667, 0.1667, 0.3736], ["N", 0.8333, 0.5, 0.3736], ["N", 0.0, 0.8333, 0.3736], ["N", 1.0, 0.3333, 0.3736], ["H", 0.3333, 1.0, 0.3512], ["H", 0.1667, 0.1667, 0.3512], ["H", 0.3333, 0.5, 0.3512], ["H", 0.5, 0.8333, 0.3512], ["H", 0.6667, 0.6667, 0.3512], ["H", 0.6667, 0.1667, 0.3512], ["H", 0.8333, 0.5, 0.3512], ["H", 0.0, 0.8333, 0.3512], ["H", 1.0, 0.3333, 0.3512], ["Ga", 0.0114, 0.5007, 1.0], ["Ga", 0.1764, 0.8332, 0.0005], ["Ga", 0.0122, 0.0009, 0.0014], ["Ga", 0.1764, 0.3371, 0.0002], ["Ga", 0.3454, 0.6633, 0.9988], ["Ga", 0.346, 0.1701, 0.0031], ["Ga", 0.5126, 0.4999, 0.9995], ["Ga", 0.6738, 0.8329, 0.0016], ["Ga", 0.5149, 0.0003, 0.9997], ["Ga", 0.6772, 0.3287, 0.999], ["Ga", 0.8444, 0.6694, 0.9987], ["Ga", 0.8411, 0.1656, 0.0004], ["N", 0.1795, 0.6687, 0.0136], ["N", 0.3437, 0.9993, 0.0137], ["N", 0.1767, 0.1706, 0.0148], ["N", 0.3442, 0.4983, 0.0141], ["N", 0.5049, 0.8287, 0.0145], ["N", 0.5137, 0.3351, 0.0144], ["N", 0.6774, 0.6656, 0.0143], ["N", 0.8427, 0.9987, 0.0139], ["N", 0.6784, 0.1689, 0.0153], ["N", 0.8419, 0.4997, 0.0123], ["N", 0.0107, 0.8349, 0.0145], ["N", 0.0087, 0.3348, 0.0145], ["Ga", 0.1687, 0.667, 0.0567], ["Ga", 0.3348, 0.9992, 0.0569], ["Ga", 0.1677, 0.1677, 0.0574], ["Ga", 0.3348, 0.4999, 0.0568], ["Ga", 0.4999, 0.8324, 0.0569], ["Ga", 0.5026, 0.3345, 0.0571], ["Ga", 0.6681, 0.666, 0.0568], ["Ga", 0.8343, 0.0, 0.057], ["Ga", 0.6681, 0.1674, 0.0572], ["Ga", 0.834, 0.4996, 0.056], ["Ga", 0.0009, 0.8331, 0.0571], ["Ga", 0.0008, 0.3336, 0.057], ["N", 0.0, 0.5, 0.071], ["N", 0.1667, 0.8333, 0.071], ["N", 0.0, 0.0, 0.071], ["N", 0.1667, 0.3333, 0.071], ["N", 0.3333, 0.6667, 0.071], ["N", 0.3333, 0.1667, 0.071], ["N", 0.5, 0.5, 0.071], ["N", 0.6667, 0.8333, 0.071], ["N", 0.5, 0.0, 0.071], ["N", 0.6667, 0.3333, 0.071], ["N", 0.8333, 0.6667, 0.071], ["N", 0.8333, 0.1667, 0.071], ["Ga", 0.0, 0.5, 0.114], ["Ga", 0.1667, 0.8333, 0.114], ["Ga", 0.0, 0.0, 0.114], ["Ga", 0.1667, 0.3333, 0.114], ["Ga", 0.3333, 0.6667, 0.114], ["Ga", 0.3333, 0.1667, 0.114], ["Ga", 0.5, 0.5, 0.114], ["Ga", 0.6667, 0.8333, 0.114], ["Ga", 0.5, 0.0, 0.114], ["Ga", 0.6667, 0.3333, 0.114], ["Ga", 0.8333, 0.6667, 0.114], ["Ga", 0.8333, 0.1667, 0.114], ["N", 0.1667, 0.6667, 0.128], ["N", 0.3333, 1.0, 0.128], ["N", 0.1667, 0.1667, 0.128], ["N", 0.3333, 0.5, 0.128], ["N", 0.5, 0.8333, 0.128], ["N", 0.5, 0.3333, 0.128], ["N", 0.6667, 0.6667, 0.128], ["N", 0.8333, 1.0, 0.128], ["N", 0.6667, 0.1667, 0.128], ["N", 0.8333, 0.5, 0.128], ["N", 0.0, 0.8333, 0.128], ["N", 1.0, 0.3333, 0.128], ["Ga", 0.1667, 0.6667, 0.1709], ["Ga", 0.3333, 1.0, 0.1709], ["Ga", 0.1667, 0.1667, 0.1709], ["Ga", 0.3333, 0.5, 0.1709], ["Ga", 0.5, 0.8333, 0.1709], ["Ga", 0.5, 0.3333, 0.1709], ["Ga", 0.6667, 0.6667, 0.1709], ["Ga", 0.8333, 1.0, 0.1709], ["Ga", 0.6667, 0.1667, 0.1709], ["Ga", 0.8333, 0.5, 0.1709], ["Ga", 0.0, 0.8333, 0.1709], ["Ga", 1.0, 0.3333, 0.1709], ["N", 0.0, 0.5, 0.185], ["N", 0.1667, 0.8333, 0.185], ["N", 0.0, 0.0, 0.185], ["N", 0.1667, 0.3333, 0.185], ["N", 0.3333, 0.6667, 0.185], ["N", 0.3333, 0.1667, 0.185], ["N", 0.5, 0.5, 0.185], ["N", 0.6667, 0.8333, 0.185], ["N", 0.5, 0.0, 0.185], ["N", 0.6667, 0.3333, 0.185], ["N", 0.8333, 0.6667, 0.185], ["N", 0.8333, 0.1667, 0.185], ["Ga", 0.0, 0.5, 0.2279], ["Ga", 0.1667, 0.8333, 0.2279], ["Ga", 0.0, 0.0, 0.2279], ["Ga", 0.1667, 0.3333, 0.2279], ["Ga", 0.3333, 0.6667, 0.2279], ["Ga", 0.3333, 0.1667, 0.2279], ["Ga", 0.5, 0.5, 0.2279], ["Ga", 0.6667, 0.8333, 0.2279], ["Ga", 0.5, 0.0, 0.2279], ["Ga", 0.6667, 0.3333, 0.2279], ["Ga", 0.8333, 0.6667, 0.2279], ["Ga", 0.8333, 0.1667, 0.2279], ["N", 0.1667, 0.6667, 0.2419], ["N", 0.3333, 1.0, 0.2419], ["N", 0.1667, 0.1667, 0.2419], ["N", 0.3333, 0.5, 0.2419], ["N", 0.5, 0.8333, 0.2419], ["N", 0.5, 0.3333, 0.2419], ["N", 0.6667, 0.6667, 0.2419], ["N", 0.8333, 1.0, 0.2419], ["N", 0.6667, 0.1667, 0.2419], ["N", 0.8333, 0.5, 0.2419], ["N", 0.0, 0.8333, 0.2419], ["N", 1.0, 0.3333, 0.2419], ["H", 0.3333, 1.0, 0.2643], ["H", 0.1667, 0.1667, 0.2643], ["H", 0.3333, 0.5, 0.2643], ["H", 0.5, 0.8333, 0.2643], ["H", 0.6667, 0.6667, 0.2643], ["H", 0.6667, 0.1667, 0.2643], ["H", 0.8333, 0.5, 0.2643], ["H", 0.0, 0.8333, 0.2643], ["H", 1.0, 0.3333, 0.2643], ["Nb", 0.2527, 0.7181, 0.7524], ["O", 0.2347, 0.0433, 0.91], ["Al", 0.0777, 0.0293, 0.8951], ["O", 0.0154, 0.1963, 0.7553], ["Al", 0.0593, 0.608, 0.8168], ["Al", 0.9875, 0.9701, 0.6954], ["O", 0.6478, 0.8334, 0.657], ["O", 0.7938, 0.1412, 0.6542], ["O", 0.7225, 0.0511, 0.7528], ["O", 0.5251, 0.5433, 0.6531], ["O", 0.8503, 0.3103, 0.7468], ["O", 0.7203, 0.6432, 0.8039], ["O", 0.0657, 0.5822, 0.7558], ["Al", 0.479, 0.2089, 0.7855], ["O", 0.8569, 0.0149, 0.7058], ["O", 0.8131, 0.6296, 0.6569], ["Al", 0.7195, 0.4893, 0.7903], ["O", 0.2657, 0.7477, 0.7121], ["O", 0.0816, 0.6304, 0.8576], ["Al", 0.6378, 0.4944, 0.6719], ["O", 0.8723, 0.5363, 0.8134], ["Al", 0.6696, 0.1437, 0.9399], ["O", 0.9404, 0.8596, 0.9013], ["Al", 0.4775, 0.6173, 0.7354], ["O", 0.1214, 0.067, 0.8576], ["Al", 0.5211, 0.0545, 0.836], ["O", 0.1968, 0.3095, 0.6566], ["O", 0.9342, 0.4409, 0.6504], ["Nb", 0.6245, 0.9821, 0.8847], ["O", 0.2785, 0.5517, 0.8561], ["O", 0.6516, 0.2916, 0.9575], ["O", 0.5794, 0.0053, 0.9639], ["O", 0.3455, 0.0071, 0.7014], ["O", 0.1754, 0.8484, 0.958], ["O", 0.8731, 0.8885, 0.7603], ["O", 0.4816, 0.9022, 0.8565], ["O", 0.6917, 0.6723, 0.911], ["O", 0.8678, 0.1698, 0.9606], ["O", 0.659, 0.7877, 0.9624], ["O", 0.4259, 0.5975, 0.7007], ["O", 0.4382, 0.574, 0.8138], ["O", 0.6455, 0.2084, 0.6962], ["O", 0.8167, 0.5831, 0.7561], ["Al", 0.2931, 0.1539, 0.8417], ["Al", 0.9496, 0.2517, 0.8922], ["O", 0.2079, 0.6615, 0.9162], ["O", 0.6522, 0.7429, 0.7397], ["Al", 0.5111, 0.3709, 0.7282], ["O", 0.9412, 0.6149, 0.9118], ["O", 0.6546, 0.5207, 0.7104], ["Al", 0.5119, 0.3244, 0.9451], ["O", 0.3574, 0.1704, 0.9619], ["Nb", 0.4226, 0.5089, 0.866], ["Al", 0.856, 0.7079, 0.9242], ["Al", 0.8619, 0.2718, 0.8391], ["O", 0.4909, 0.3007, 0.9081], ["Al", 0.4227, 0.1309, 0.8966], ["Nb", 0.5373, 0.6765, 0.9343], ["O", 0.8668, 0.8606, 0.8386], ["Al", 0.7098, 0.8908, 0.7642], ["O", 0.4557, 0.4625, 0.752], ["Al", 0.9119, 0.5506, 0.8748], ["O", 0.8875, 0.3792, 0.8708], ["O", 0.5347, 0.8088, 0.911], ["O", 0.4577, 0.9918, 0.6568], ["O", 0.8462, 0.2185, 0.8017], ["Al", 0.4755, 0.1502, 0.6771], ["Al", 0.883, 0.7128, 0.8245], ["Al", 0.7809, 0.7751, 0.8749], ["Al", 0.2735, 0.0608, 0.7296], ["O", 0.4327, 0.2956, 0.6945], ["O", 0.2308, 0.6739, 0.802], ["Al", 0.0321, 0.2793, 0.7923], ["O", 0.303, 0.0969, 0.8061], ["O", 0.1575, 0.3383, 0.9589], ["Al", 0.2674, 0.2279, 0.6762], ["Al", 0.4841, 0.6734, 0.6682], ["O", 0.061, 0.5339, 0.9605], ["Al", 0.9642, 0.046, 0.8396], ["O", 0.0974, 0.4131, 0.9045], ["O", 0.9056, 0.5182, 0.7021], ["O", 0.1603, 0.0978, 0.704], ["O", 0.6638, 0.3229, 0.7731], ["O", 0.9336, 0.7927, 0.7066], ["O", 0.6332, 0.343, 0.6547], ["Al", 0.8978, 0.4878, 0.7411], ["Al", 0.1916, 0.9316, 0.789], ["O", 0.0272, 0.148, 0.9094], ["Al", 0.7197, 0.192, 0.7748], ["O", 0.8313, 0.6423, 0.8617], ["O", 0.4175, 0.2041, 0.7483], ["Al", 0.2088, 0.0195, 0.9481], ["O", 0.7536, 0.9269, 0.8777], ["O", 0.3298, 0.1425, 0.6529], ["O", 0.0614, 0.7921, 0.8097], ["O", 0.3528, 0.3293, 0.8525], ["O", 0.5274, 0.4824, 0.959], ["O", 0.527, 0.0664, 0.9107], ["Al", 0.1842, 0.5001, 0.9395], ["Al", 0.7945, 0.9944, 0.6689], ["Al", 0.6183, 0.7131, 0.8177], ["O", 0.6027, 0.6674, 0.8567], ["O", 0.4118, 0.1085, 0.8576], ["O", 0.5466, 0.0998, 0.7987], ["O", 0.0257, 0.1114, 0.8046], ["O", 0.8933, 0.6922, 0.9601], ["O", 0.946, 0.2793, 0.6993], ["Al", 0.8017, 0.718, 0.7371], ["O", 0.9463, 0.9785, 0.6573], ["Al", 0.2512, 0.5349, 0.8147], ["O", 0.3987, 0.5149, 0.9051], ["Al", 0.0808, 0.6765, 0.9385], ["Nb", 0.8274, 0.3201, 0.6807], ["Al", 0.9596, 0.6762, 0.6808], ["Al", 0.4018, 0.4328, 0.7892], ["Al", 0.1675, 0.5728, 0.8822], ["O", 0.224, 0.3821, 0.7927], ["O", 0.647, 0.8577, 0.7992], ["O", 0.6878, 0.1389, 0.8518], ["O", 0.1304, 0.7847, 0.6614], ["Al", 0.0182, 0.1702, 0.9472], ["O", 0.0538, 0.4284, 0.818], ["O", 0.356, 0.6191, 0.9581], ["Al", 0.0187, 0.0481, 0.7686], ["O", 0.9513, 0.1879, 0.8556], ["O", 0.5099, 0.37, 0.8019], ["O", 0.0608, 0.0387, 0.9604], ["Al", 0.8781, 0.17, 0.731], ["O", 0.3536, 0.7118, 0.6554], ["O", 0.2946, 0.8987, 0.7646], ["O", 0.779, 0.1536, 0.9088], ["O", 0.144, 0.004, 0.7587], ["Al", 0.3107, 0.8486, 0.6787], ["O", 0.3863, 0.6667, 0.7587]]}, "structure_after_r2scan": {"lattice_angstrom": [[9.567, 5.524, 0.0], [-9.567, 5.524, 0.0], [0.0, 0.0, 45.584]], "sites_fractional": [["Ga", 0.9884, 0.4926, 0.613], ["Ga", 0.1539, 0.827, 0.6183], ["Ga", 0.9906, 0.9987, 0.6169], ["Ga", 0.1646, 0.3288, 0.6183], ["Ga", 0.3241, 0.671, 0.6154], ["Ga", 0.325, 0.1602, 0.6134], ["Ga", 0.4922, 0.5012, 0.6135], ["Ga", 0.6587, 0.8322, 0.6144], ["Ga", 0.4901, 0.997, 0.617], ["Ga", 0.6574, 0.3369, 0.6146], ["Ga", 0.824, 0.662, 0.6159], ["Ga", 0.8247, 0.1688, 0.6142], ["N", 0.1554, 0.664, 0.6021], ["N", 0.3211, 0.9895, 0.6013], ["N", 0.1569, 0.1603, 0.6014], ["N", 0.3248, 0.5022, 0.6021], ["N", 0.4949, 0.835, 0.6009], ["N", 0.4893, 0.3331, 0.6004], ["N", 0.6633, 0.6686, 0.6007], ["N", 0.826, 0.9996, 0.6017], ["N", 0.6556, 0.1673, 0.6018], ["N", 0.8244, 0.4996, 0.5998], ["N", 0.9917, 0.8315, 0.6035], ["N", 0.9983, 0.3288, 0.6015], ["Ga", 0.1656, 0.6672, 0.5588], ["Ga", 0.3317, 0.9978, 0.5589], ["Ga", 0.165, 0.166, 0.5589], ["Ga", 0.3314, 0.5, 0.5591], ["Ga", 0.4996, 0.8342, 0.5585], ["Ga", 0.4989, 0.3334, 0.5581], ["Ga", 0.667, 0.6673, 0.5582], ["Ga", 0.8328, 0.9999, 0.5587], ["Ga", 0.6644, 0.1665, 0.5589], ["Ga", 0.8318, 0.5001, 0.5579], ["Ga", 0.9996, 0.8334, 0.5596], ["Ga", 0.0009, 0.3323, 0.5588], ["N", 0.0, 0.5, 0.5445], ["N", 0.1667, 0.8333, 0.5445], ["N", 0.0, 0.0, 0.5445], ["N", 0.1667, 0.3333, 0.5445], ["N", 0.3333, 0.6667, 0.5445], ["N", 0.3333, 0.1667, 0.5445], ["N", 0.5, 0.5, 0.5445], ["N", 0.6667, 0.8333, 0.5445], ["N", 0.5, 0.0, 0.5445], ["N", 0.6667, 0.3333, 0.5445], ["N", 0.8333, 0.6667, 0.5445], ["N", 0.8333, 0.1667, 0.5445], ["Ga", 0.0, 0.5, 0.5016], ["Ga", 0.1667, 0.8333, 0.5016], ["Ga", 0.0, 0.0, 0.5016], ["Ga", 0.1667, 0.3333, 0.5016], ["Ga", 0.3333, 0.6667, 0.5016], ["Ga", 0.3333, 0.1667, 0.5016], ["Ga", 0.5, 0.5, 0.5016], ["Ga", 0.6667, 0.8333, 0.5016], ["Ga", 0.5, 0.0, 0.5016], ["Ga", 0.6667, 0.3333, 0.5016], ["Ga", 0.8333, 0.6667, 0.5016], ["Ga", 0.8333, 0.1667, 0.5016], ["N", 0.1667, 0.6667, 0.4875], ["N", 0.3333, 1.0, 0.4875], ["N", 0.1667, 0.1667, 0.4875], ["N", 0.3333, 0.5, 0.4875], ["N", 0.5, 0.8333, 0.4875], ["N", 0.5, 0.3333, 0.4875], ["N", 0.6667, 0.6667, 0.4875], ["N", 0.8333, 1.0, 0.4875], ["N", 0.6667, 0.1667, 0.4875], ["N", 0.8333, 0.5, 0.4875], ["N", 0.0, 0.8333, 0.4875], ["N", 1.0, 0.3333, 0.4875], ["Ga", 0.1667, 0.6667, 0.4446], ["Ga", 0.3333, 1.0, 0.4446], ["Ga", 0.1667, 0.1667, 0.4446], ["Ga", 0.3333, 0.5, 0.4446], ["Ga", 0.5, 0.8333, 0.4446], ["Ga", 0.5, 0.3333, 0.4446], ["Ga", 0.6667, 0.6667, 0.4446], ["Ga", 0.8333, 1.0, 0.4446], ["Ga", 0.6667, 0.1667, 0.4446], ["Ga", 0.8333, 0.5, 0.4446], ["Ga", 0.0, 0.8333, 0.4446], ["Ga", 1.0, 0.3333, 0.4446], ["N", 0.0, 0.5, 0.4305], ["N", 0.1667, 0.8333, 0.4305], ["N", 0.0, 0.0, 0.4305], ["N", 0.1667, 0.3333, 0.4305], ["N", 0.3333, 0.6667, 0.4305], ["N", 0.3333, 0.1667, 0.4305], ["N", 0.5, 0.5, 0.4305], ["N", 0.6667, 0.8333, 0.4305], ["N", 0.5, 0.0, 0.4305], ["N", 0.6667, 0.3333, 0.4305], ["N", 0.8333, 0.6667, 0.4305], ["N", 0.8333, 0.1667, 0.4305], ["Ga", 0.0, 0.5, 0.3876], ["Ga", 0.1667, 0.8333, 0.3876], ["Ga", 0.0, 0.0, 0.3876], ["Ga", 0.1667, 0.3333, 0.3876], ["Ga", 0.3333, 0.6667, 0.3876], ["Ga", 0.3333, 0.1667, 0.3876], ["Ga", 0.5, 0.5, 0.3876], ["Ga", 0.6667, 0.8333, 0.3876], ["Ga", 0.5, 0.0, 0.3876], ["Ga", 0.6667, 0.3333, 0.3876], ["Ga", 0.8333, 0.6667, 0.3876], ["Ga", 0.8333, 0.1667, 0.3876], ["N", 0.1667, 0.6667, 0.3736], ["N", 0.3333, 1.0, 0.3736], ["N", 0.1667, 0.1667, 0.3736], ["N", 0.3333, 0.5, 0.3736], ["N", 0.5, 0.8333, 0.3736], ["N", 0.5, 0.3333, 0.3736], ["N", 0.6667, 0.6667, 0.3736], ["N", 0.8333, 1.0, 0.3736], ["N", 0.6667, 0.1667, 0.3736], ["N", 0.8333, 0.5, 0.3736], ["N", 0.0, 0.8333, 0.3736], ["N", 1.0, 0.3333, 0.3736], ["H", 0.3333, 1.0, 0.3512], ["H", 0.1667, 0.1667, 0.3512], ["H", 0.3333, 0.5, 0.3512], ["H", 0.5, 0.8333, 0.3512], ["H", 0.6667, 0.6667, 0.3512], ["H", 0.6667, 0.1667, 0.3512], ["H", 0.8333, 0.5, 0.3512], ["H", 0.0, 0.8333, 0.3512], ["H", 1.0, 0.3333, 0.3512], ["Ga", 0.0082, 0.5021, 0.9998], ["Ga", 0.1743, 0.8349, 0.0003], ["Ga", 0.0094, 0.0027, 0.0014], ["Ga", 0.1743, 0.3397, 0.9998], ["Ga", 0.3426, 0.6653, 0.9987], ["Ga", 0.343, 0.1714, 0.003], ["Ga", 0.5098, 0.5019, 0.9995], ["Ga", 0.6715, 0.8337, 0.0017], ["Ga", 0.5124, 0.002, 0.9997], ["Ga", 0.6737, 0.3301, 0.9989], ["Ga", 0.8423, 0.6713, 0.9986], ["Ga", 0.8394, 0.1673, 0.0003], ["N", 0.1771, 0.6702, 0.0134], ["N", 0.3415, 0.001, 0.0137], ["N", 0.1744, 0.1727, 0.0146], ["N", 0.3421, 0.5005, 0.014], ["N", 0.5031, 0.8307, 0.0144], ["N", 0.511, 0.3365, 0.0143], ["N", 0.6754, 0.6668, 0.0142], ["N", 0.8404, 0.9995, 0.014], ["N", 0.6767, 0.1707, 0.0151], ["N", 0.8393, 0.5012, 0.0122], ["N", 0.0088, 0.8366, 0.0144], ["N", 0.0072, 0.3371, 0.0145], ["Ga", 0.1685, 0.6673, 0.0566], ["Ga", 0.3345, 0.9994, 0.0568], ["Ga", 0.1674, 0.1682, 0.0573], ["Ga", 0.3344, 0.5001, 0.0567], ["Ga", 0.4995, 0.8326, 0.0569], ["Ga", 0.5024, 0.3347, 0.0571], ["Ga", 0.6679, 0.6662, 0.0568], ["Ga", 0.834, 0.0001, 0.057], ["Ga", 0.668, 0.1677, 0.0571], ["Ga", 0.8337, 0.4998, 0.056], ["Ga", 0.0007, 0.8334, 0.057], ["Ga", 0.0007, 0.3339, 0.0569], ["N", 0.0, 0.5, 0.071], ["N", 0.1667, 0.8333, 0.071], ["N", 0.0, 0.0, 0.071], ["N", 0.1667, 0.3333, 0.071], ["N", 0.3333, 0.6667, 0.071], ["N", 0.3333, 0.1667, 0.071], ["N", 0.5, 0.5, 0.071], ["N", 0.6667, 0.8333, 0.071], ["N", 0.5, 0.0, 0.071], ["N", 0.6667, 0.3333, 0.071], ["N", 0.8333, 0.6667, 0.071], ["N", 0.8333, 0.1667, 0.071], ["Ga", 0.0, 0.5, 0.114], ["Ga", 0.1667, 0.8333, 0.114], ["Ga", 0.0, 0.0, 0.114], ["Ga", 0.1667, 0.3333, 0.114], ["Ga", 0.3333, 0.6667, 0.114], ["Ga", 0.3333, 0.1667, 0.114], ["Ga", 0.5, 0.5, 0.114], ["Ga", 0.6667, 0.8333, 0.114], ["Ga", 0.5, 0.0, 0.114], ["Ga", 0.6667, 0.3333, 0.114], ["Ga", 0.8333, 0.6667, 0.114], ["Ga", 0.8333, 0.1667, 0.114], ["N", 0.1667, 0.6667, 0.128], ["N", 0.3333, 1.0, 0.128], ["N", 0.1667, 0.1667, 0.128], ["N", 0.3333, 0.5, 0.128], ["N", 0.5, 0.8333, 0.128], ["N", 0.5, 0.3333, 0.128], ["N", 0.6667, 0.6667, 0.128], ["N", 0.8333, 1.0, 0.128], ["N", 0.6667, 0.1667, 0.128], ["N", 0.8333, 0.5, 0.128], ["N", 0.0, 0.8333, 0.128], ["N", 1.0, 0.3333, 0.128], ["Ga", 0.1667, 0.6667, 0.1709], ["Ga", 0.3333, 1.0, 0.1709], ["Ga", 0.1667, 0.1667, 0.1709], ["Ga", 0.3333, 0.5, 0.1709], ["Ga", 0.5, 0.8333, 0.1709], ["Ga", 0.5, 0.3333, 0.1709], ["Ga", 0.6667, 0.6667, 0.1709], ["Ga", 0.8333, 1.0, 0.1709], ["Ga", 0.6667, 0.1667, 0.1709], ["Ga", 0.8333, 0.5, 0.1709], ["Ga", 0.0, 0.8333, 0.1709], ["Ga", 1.0, 0.3333, 0.1709], ["N", 0.0, 0.5, 0.185], ["N", 0.1667, 0.8333, 0.185], ["N", 0.0, 0.0, 0.185], ["N", 0.1667, 0.3333, 0.185], ["N", 0.3333, 0.6667, 0.185], ["N", 0.3333, 0.1667, 0.185], ["N", 0.5, 0.5, 0.185], ["N", 0.6667, 0.8333, 0.185], ["N", 0.5, 0.0, 0.185], ["N", 0.6667, 0.3333, 0.185], ["N", 0.8333, 0.6667, 0.185], ["N", 0.8333, 0.1667, 0.185], ["Ga", 0.0, 0.5, 0.2279], ["Ga", 0.1667, 0.8333, 0.2279], ["Ga", 0.0, 0.0, 0.2279], ["Ga", 0.1667, 0.3333, 0.2279], ["Ga", 0.3333, 0.6667, 0.2279], ["Ga", 0.3333, 0.1667, 0.2279], ["Ga", 0.5, 0.5, 0.2279], ["Ga", 0.6667, 0.8333, 0.2279], ["Ga", 0.5, 0.0, 0.2279], ["Ga", 0.6667, 0.3333, 0.2279], ["Ga", 0.8333, 0.6667, 0.2279], ["Ga", 0.8333, 0.1667, 0.2279], ["N", 0.1667, 0.6667, 0.2419], ["N", 0.3333, 1.0, 0.2419], ["N", 0.1667, 0.1667, 0.2419], ["N", 0.3333, 0.5, 0.2419], ["N", 0.5, 0.8333, 0.2419], ["N", 0.5, 0.3333, 0.2419], ["N", 0.6667, 0.6667, 0.2419], ["N", 0.8333, 1.0, 0.2419], ["N", 0.6667, 0.1667, 0.2419], ["N", 0.8333, 0.5, 0.2419], ["N", 0.0, 0.8333, 0.2419], ["N", 1.0, 0.3333, 0.2419], ["H", 0.3333, 1.0, 0.2643], ["H", 0.1667, 0.1667, 0.2643], ["H", 0.3333, 0.5, 0.2643], ["H", 0.5, 0.8333, 0.2643], ["H", 0.6667, 0.6667, 0.2643], ["H", 0.6667, 0.1667, 0.2643], ["H", 0.8333, 0.5, 0.2643], ["H", 0.0, 0.8333, 0.2643], ["H", 1.0, 0.3333, 0.2643], ["Nb", 0.2406, 0.7252, 0.7519], ["O", 0.2259, 0.0471, 0.9097], ["Al", 0.0696, 0.0341, 0.895], ["O", 0.0054, 0.2101, 0.7558], ["Al", 0.0516, 0.6203, 0.8166], ["Al", 0.9839, 0.9777, 0.696], ["O", 0.6456, 0.8383, 0.6569], ["O", 0.7913, 0.1462, 0.6543], ["O", 0.7142, 0.0591, 0.7528], ["O", 0.521, 0.5479, 0.6532], ["O", 0.8351, 0.3167, 0.7455], ["O", 0.7121, 0.656, 0.8039], ["O", 0.0544, 0.5895, 0.7553], ["Al", 0.4748, 0.2206, 0.7858], ["O", 0.8534, 0.0236, 0.7059], ["O", 0.8094, 0.6356, 0.657], ["Al", 0.7115, 0.501, 0.7909], ["O", 0.2547, 0.7505, 0.7118], ["O", 0.0725, 0.6406, 0.8574], ["Al", 0.6339, 0.499, 0.6721], ["O", 0.8656, 0.5519, 0.8138], ["Al", 0.6541, 0.1485, 0.9391], ["O", 0.9304, 0.8664, 0.9014], ["Al", 0.4687, 0.6249, 0.7355], ["O", 0.1134, 0.0774, 0.8577], ["Al", 0.5056, 0.0564, 0.8356], ["O", 0.1924, 0.3085, 0.6566], ["O", 0.9322, 0.4452, 0.6505], ["Nb", 0.6098, 0.9857, 0.8849], ["O", 0.2669, 0.56, 0.8554], ["O", 0.6445, 0.297, 0.9573], ["O", 0.5685, 0.011, 0.963], ["O", 0.3429, 0.0102, 0.7016], ["O", 0.1695, 0.851, 0.9579], ["O", 0.8661, 0.901, 0.7607], ["O", 0.4687, 0.9051, 0.8563], ["O", 0.6822, 0.6779, 0.9109], ["O", 0.866, 0.1685, 0.9609], ["O", 0.649, 0.7899, 0.9626], ["O", 0.4234, 0.6105, 0.7007], ["O", 0.4297, 0.5855, 0.8132], ["O", 0.6416, 0.2108, 0.6956], ["O", 0.8073, 0.5928, 0.7564], ["Al", 0.2841, 0.1637, 0.8415], ["Al", 0.9394, 0.2532, 0.8929], ["O", 0.1968, 0.6641, 0.916], ["O", 0.6434, 0.7492, 0.7409], ["Al", 0.4992, 0.3765, 0.7278], ["O", 0.9322, 0.6212, 0.911], ["O", 0.6451, 0.5237, 0.7105], ["Al", 0.5037, 0.3287, 0.9449], ["O", 0.3522, 0.1727, 0.9618], ["Nb", 0.4111, 0.519, 0.8653], ["Al", 0.8472, 0.7134, 0.9239], ["Al", 0.8416, 0.2729, 0.8401], ["O", 0.4813, 0.3045, 0.9081], ["Al", 0.4111, 0.1357, 0.8962], ["Nb", 0.528, 0.6811, 0.9341], ["O", 0.8578, 0.8731, 0.8389], ["Al", 0.7011, 0.8998, 0.7645], ["O", 0.4423, 0.4672, 0.7514], ["Al", 0.9008, 0.5602, 0.8736], ["O", 0.8728, 0.3886, 0.8698], ["O", 0.5223, 0.8137, 0.9116], ["O", 0.4541, 0.9943, 0.6568], ["O", 0.8378, 0.2305, 0.8024], ["Al", 0.4705, 0.1517, 0.6775], ["Al", 0.8751, 0.7263, 0.8244], ["Al", 0.7705, 0.784, 0.875], ["Al", 0.2708, 0.0561, 0.7315], ["O", 0.4283, 0.2983, 0.694], ["O", 0.2247, 0.6923, 0.8013], ["Al", 0.0246, 0.2934, 0.7929], ["O", 0.2972, 0.1082, 0.8059], ["O", 0.1534, 0.3435, 0.9585], ["Al", 0.2624, 0.2266, 0.6764], ["Al", 0.4814, 0.6795, 0.6679], ["O", 0.0518, 0.5359, 0.9602], ["Al", 0.9572, 0.0576, 0.8397], ["O", 0.0854, 0.4168, 0.904], ["O", 0.8983, 0.5258, 0.7021], ["O", 0.158, 0.0981, 0.7041], ["O", 0.6618, 0.3335, 0.7758], ["O", 0.9269, 0.7994, 0.7073], ["O", 0.6324, 0.3504, 0.6546], ["Al", 0.8846, 0.4948, 0.7411], ["Al", 0.1819, 0.9448, 0.7886], ["O", 0.0195, 0.1524, 0.9094], ["Al", 0.7116, 0.2001, 0.775], ["O", 0.8215, 0.6542, 0.8615], ["O", 0.4163, 0.211, 0.7482], ["Al", 0.2037, 0.0219, 0.9479], ["O", 0.7404, 0.9324, 0.8786], ["O", 0.3264, 0.1432, 0.6528], ["O", 0.053, 0.8065, 0.8094], ["O", 0.3448, 0.34, 0.8516], ["O", 0.5195, 0.4856, 0.959], ["O", 0.5131, 0.0695, 0.9105], ["Al", 0.1764, 0.505, 0.9389], ["Al", 0.7912, 0.9998, 0.6691], ["Al", 0.6086, 0.7237, 0.8177], ["O", 0.592, 0.6768, 0.8565], ["O", 0.3997, 0.1143, 0.8574], ["O", 0.5346, 0.1036, 0.7984], ["O", 0.0177, 0.1249, 0.805], ["O", 0.8879, 0.6949, 0.9596], ["O", 0.9432, 0.2882, 0.6995], ["Al", 0.7963, 0.7303, 0.7381], ["O", 0.9428, 0.9831, 0.6576], ["Al", 0.2443, 0.5496, 0.8135], ["O", 0.3881, 0.522, 0.9046], ["Al", 0.0687, 0.6785, 0.9383], ["Nb", 0.8241, 0.3282, 0.681], ["Al", 0.9544, 0.6843, 0.6812], ["Al", 0.3923, 0.4419, 0.7889], ["Al", 0.1539, 0.5769, 0.8818], ["O", 0.2162, 0.3927, 0.7927], ["O", 0.6369, 0.8689, 0.7994], ["O", 0.6705, 0.1424, 0.8523], ["O", 0.1247, 0.7885, 0.6613], ["Al", 0.0161, 0.1739, 0.9473], ["O", 0.0502, 0.4465, 0.8164], ["O", 0.3472, 0.6225, 0.958], ["Al", 0.0102, 0.0631, 0.7689], ["O", 0.9372, 0.1945, 0.8559], ["O", 0.5029, 0.3826, 0.8014], ["O", 0.0576, 0.042, 0.9603], ["Al", 0.8695, 0.1789, 0.731], ["O", 0.3494, 0.7157, 0.6551], ["O", 0.2755, 0.9123, 0.7606], ["O", 0.7672, 0.1596, 0.9089], ["O", 0.1377, 0.0243, 0.7594], ["Al", 0.3055, 0.8529, 0.6784], ["O", 0.3731, 0.6725, 0.7582]]}, "definitions": "The barrier for holes is the channel's valence edge less the insulator's, and that for electrons is the insulator's conduction edge less the channel's. By our own rule, the glass's valence edge passes over one filled level for every 20 anions, which in oxides usually puts it 0.2 to 0.7 eV under the highest, and with nitrogen can put it further. Its conduction edge passes over up to as many empty levels that are spread over fewer than ten atoms.", "run_times": ["r²SCAN and HSE06 on the channel's crystal (4 atoms): 11 s on 16 vCPUs (Intel Xeon).", "melt, quench and vibrations of the glass with PET-MAD, 6 runs (120 atoms): 2,654 to 5,078 s each on 4 vCPUs (AMD EPYC).", "r²SCAN relaxation of the glass in the DFT code, 6 runs (120 atoms): 116 to 517 s each on 16 vCPUs (AMD EPYC, Intel Xeon).", "levels of the glass in the DFT code, once with HSE06 and twice with dielectric-dependent PBE0, 6 runs (120 atoms): 138 to 268 s each on 16 vCPUs (AMD EPYC).", "melt and quench of the insulator on the channel with PET-MAD, 10 runs (302 atoms): 1,630 to 3,047 s each on 16 vCPUs (AMD EPYC).", "r²SCAN relaxation of the stack in the DFT code, 10 runs (392 atoms): 337 to 1,024 s each on 16 vCPUs (AMD EPYC, Intel Xeon)."]}